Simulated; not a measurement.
{"formula": "BaSrPd2In4", "space_group": "Amm2", "property": "phonon-limited electrical resistivity", "method": {"name": "Harmonic phonons and their coupling to the electrons by linear response in r²SCAN, without spin–orbit coupling, and then the Boltzmann equation, whose result our own script scales to the converged plasma energy", "program": "dft", "known_error": "In our tests it gave 0.35 to 1.6 times the measured resistivities of 37 compounds, and typically 0.85 times."}, "notes": ["Ba and Sr are ordered here on sites with like surroundings, over which a real sample may mix them at random. The resistivity is the ordered model's. Scattering by disorder is left out, and can far outweigh the phonons', so the disordered alloy's may be many times higher.", "The mesh of phonons stands for a supercell 11 Å wide. The electrons' smearing of 0.4 eV, with which the phonons were calculated, can hide a weak charge-density wave. For the sums over the Fermi surface, the phonons and their coupling were interpolated onto a much denser mesh.", "The resistivity that is given without an axis is the inverse of the conductivity's mean over directions, the mean free path is a mean too, and the plasma energy a root mean square.", "The mean free path isn't scaled to the converged plasma energy, and its convergence with the mesh for the Fermi surface wasn't checked. With an eighth of the points on the mesh for the Fermi surface, the resistivity comes out within 1%, and the wire's differs by under 1%. The full mesh's density of states is within 3% of the converged one. The phonons' own mesh wasn't refined. At q = (0, 0, 1), q = (0, 0.5, 0.5), q = (0.5, 0, 0) and q = (0.5, 0.5, 0.5) in the reciprocal axes of the cell that is given, where a distortion would double the primitive cell, the phonons are merely interpolated, so an instability there could be missed.", "In our tests on 20 superconductors, λ in r²SCAN was typically 1.5 times the value inferred from experiment."], "structure": {"cell": {"a": 8.04, "b": 4.56, "c": 11.341}, "sites": [["Ba", "2a", 0, 0, 0], ["Sr", "2b", 0.5, 0, 0.1068], ["Pd", "2a", 0, 0, 0.275], ["Pd", "2b", 0.5, 0, 0.8314], ["In", "4c", 0.1988, 0, 0.714], ["In", "4c", 0.3102, 0, 0.3918]], "relaxed_in": "r²SCAN", "starting_structure": "a calculated one from the Open Quantum Materials Database"}, "values": {"resistivity_300K_microohm_cm": 27, "resistivity_by_axis_300K_microohm_cm": {"a": 25, "b": 26, "c": 30}, "resistivity_rise_300K_percent_per_K": 0.34, "resistivity_77K_microohm_cm": 5.8, "resistivity_of_8nm_wire_along_best_of_three_axes_300K_microohm_cm": 47, "current_weighted_mean_free_path_300K_nm": 8.6, "drude_lifetime_300K_fs": 12, "electronic_thermal_conductivity_by_wiedemann_franz_300K_W_per_m_K": 27, "plasma_energy_eV": 3.9, "plasma_energy_by_axis_eV": {"a": 4.0, "b": 3.9, "c": 3.7}, "root_mean_square_fermi_speed_1e6_m_per_s": 0.63, "states_of_both_spins_at_fermi_level_per_eV_per_atom": 0.38, "electron_phonon_coupling_lambda": 0.34, "transport_electron_phonon_coupling": 0.34, "phonon_energy_below_which_half_of_the_transport_coupling_lies_meV": 9.3, "phonon_energy_below_which_half_of_the_resistivity_at_77K_lies_meV": 8.8}, "ground_state": {"method": "r²SCAN", "program": "dft", "energy_above_hull_meV_per_atom": 8, "magnetic_order": "none"}, "notes_on_the_results": {"notes": ["In μΩ cm, the resistivity is 1207 times the transport coupling, λ_tr, over the square of the plasma energy in eV, times 0.99 for how fully 300 K excites the phonons, and times 0.99 for the rest: the current favours the states that scatter least, and the bands change within kT of the Fermi level. The rise with temperature and the value at 77 K are by Ziman's formula, which at 77 K lay 10 to 80% above the full Boltzmann equation in our tests.", "The wire is a square one along a, the best of three directions at right angles, whose walls scatter every electron diffusely. Wires in other directions may differ: in our two tests on cubic metals, they gave up to 7% more in NiAl, and about twice as much in ReO₃."]}, "run_times": {"this_property": ["r²SCAN single point, 2 runs (8 atoms): 14 s (48 k-points) and 39 s (480 k-points) on 4 vCPUs (Intel Xeon).", "r²SCAN relaxation, 2 runs (8 atoms, 5 steps): 17 s (240 k-points) and 22 s (480 k-points) on 16 vCPUs (Intel Xeon).", "r²SCAN DFPT electron–phonon coupling with its ground state, Boltzmann resistivity and Eliashberg equations (8 atoms, 162 k-points, 6-point q-mesh, 3,072-point fine k- and q-mesh): 66 min on 60 vCPUs (Intel Xeon).", "Together these used 66 vCPU-hours."]}}